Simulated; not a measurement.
{"series": "RuF5* + Al* → RuF4* + AlF* on Ru(0001)", "what_changes": "the layer that covers the face", "about": "These values are gathered from the members' own records, and the series may have further members that aren't given here. A pair of members is compared in the methods that have both. The methods disagree on it if two put it in opposite orders, each by more than any stated margin, and it's otherwise too close to tell if one is within that margin. Signs are counted likewise. A percentage is null where the mean size is within the margin. Agreement between methods doesn't show that they're right.", "quantities": [{"quantity": "the top above the reactants, in eV", "methods_and_checks": ["Plane-wave PAW DFT. rev-vdW-DF2 made the structures and vibrations, from starts that learned potentials proposed, and r²SCAN+rVV10, optB88-vdW and RPBE are single points on those structures. optB88-vdW is close kin to rev-vdW-DF2, so their agreement shows little. RPBE has no dispersion, so it binds large fragments too weakly, to the slab and to each other. A star marks what is adsorbed. Energies are electronic, with no zero-point energy unless they say so. PET-MAD ran with D3 dispersion. A covered cell keeps its whole layer, and no barrier to getting through that is counted. Against 15 barriers of small molecules on Ru, Rh, Ir and NiAl, derived from measurements (three are those of functionals that match molecular beams, one of them RPBE), the mean absolute error was 0.41 eV (46% of the mean size) in rev-vdW-DF2, 0.50 (55%) in r²SCAN+rVV10, 0.35 (39%) in optB88-vdW and 0.16 (18%) in RPBE. On average rev-vdW-DF2 put the 7 from the gas 0.56 eV (77%) too low, the 5 splittings on the surface 0.29 eV (31%) too low and the 3 recombinations 0.28 eV (22%) too high. In rev-vdW-DF2, 29 differences between them of over 0.2 eV (0.87 on average) were 58% off, and 86% had the right sign. So rev-vdW-DF2 missed our pass mark (0.2 eV and 25%, with differences under 50% off and 85% right in sign). RPBE met it. Trends between faces are barely tested. No measured case had a halogen, a precursor or a large ligand, or was on Mo or a silicide. That check is of clean faces. Among spectators only two values were checked, water's binding among O on Ru and CO's barrier to burning among O on Rh (with 0.44 of a layer, against the measured 0.5), and the mean absolute error was 0.18 eV (20% of the mean size) in rev-vdW-DF2, 0.33 (37%) in r²SCAN+rVV10, 0.18 (21%) in optB88-vdW and 0.27 (30%) in RPBE. These are too few for a pass."], "members": [{"member": "none", "rev-vdW-DF2": 0.09, "r²SCAN+rVV10": 0.19, "optB88-vdW": 0.08, "RPBE": 0.15}, {"member": "Al*, 14 in the cell, or 13.8 a nm²", "note": "Its own record lists doubts.", "rev-vdW-DF2": 1.32, "r²SCAN+rVV10": 2.1, "optB88-vdW": 1.12, "RPBE": 1.49}], "agreement": {"margin": 0.05, "all methods but RPBE": {"on_each_member's_sign": {"agree": 2, "disagree": 0}, "on_each_pair's_order": {"agree": 1, "disagree": 0}}, "all methods": {"on_each_member's_sign": {"agree": 2, "disagree": 0}, "on_each_pair's_order": {"agree": 1, "disagree": 0}}, "r²SCAN+rVV10 against rev-vdW-DF2": {"on_each_member's_sign": {"agree": 2, "disagree": 0}, "on_each_pair's_order": {"agree": 1, "disagree": 0}, "mean_difference": 0.44, "mean_absolute_difference_as_percent_of_the_mean_size": 62.4, "mean_absolute_difference_in_changes_between_members_as_percent_of_their_mean_size": 55.3}, "optB88-vdW against rev-vdW-DF2": {"on_each_member's_sign": {"agree": 2, "disagree": 0}, "on_each_pair's_order": {"agree": 1, "disagree": 0}, "mean_difference": -0.105, "mean_absolute_difference_as_percent_of_the_mean_size": 14.9, "mean_absolute_difference_in_changes_between_members_as_percent_of_their_mean_size": 15.4}, "RPBE against rev-vdW-DF2": {"on_each_member's_sign": {"agree": 2, "disagree": 0}, "on_each_pair's_order": {"agree": 1, "disagree": 0}, "mean_difference": 0.115, "mean_absolute_difference_as_percent_of_the_mean_size": 16.3, "mean_absolute_difference_in_changes_between_members_as_percent_of_their_mean_size": 8.9}}}]}